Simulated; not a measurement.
{"formula": "SnGe3Te4", "space_group": "Pmn2_1", "property": "surface energy and band edges", "of": {"face": "(1 0 0)", "terminations": ["Ge2Te2, with SnGeTe2 at 3.03 Å beneath it as cut", "SnGeTe2, with Ge2Te2 at 3.03 Å beneath it as cut"]}, "method": {"name": "r²SCAN+rVV10 on a slab, with HSE06 for the band edges that are marked so", "program": "dft", "known_error": "In our tests on ten faces, ionisation energies were on average 0.4 eV off in HSE06 and 0.8 in r²SCAN, and up to 1.1 and 1.7 too low (MgO), and seven faces' affinities 0.3 and 0.4 eV off on average, and up to 0.9 and 1.2; the surface energy is untested."}, "notes": ["The cut breaks 8.0 Ge–Te (2.97 to 3.06 Å) and 2.7 Sn–Te (3.12 Å) bonds per nm², for the two new faces together.", "The slab's two sides differ, so its energy and stress are their means, and any pair of numbers is in the order of the terminations.", "The slab is bare and stoichiometric. A learned potential (PET-OMat) chose its cut and starting positions, from which r²SCAN+rVV10 relaxed it, with its middle held. A reconstruction may have been missed.", "The values leave out spin–orbit coupling.", "The remaining notes are on the crystal's structure and ground state.", "Without spin–orbit coupling, a narrow gap in r²SCAN+rVV10 of a compound of Sb, Te, Hg or Tl can be too wide as well as too narrow."], "caution": "Some of these results are doubtful; see the notes after them.", "structure": {"cell": {"a": 12.126, "b": 6.128, "c": 6.145}, "sites": [["Sn", "2a", 0, 0.2387, 0], ["Ge", "2a", 0, 0.7777, 0.4872], ["Ge", "4b", 0.2495, 0.2838, 0.4846], ["Te", "2a", 0, 0.2435, 0.5167], ["Te", "2a", 0, 0.7458, 0.033], ["Te", "4b", 0.2435, 0.7411, 0.5326]], "relaxed_in": "r²SCAN+rVV10", "starting_structure": "a calculated one from the Alexandria database", "slab": {"atoms": 32, "thickness_A": 24.3, "surface_cell": {"a": 6.13, "b": 6.15, "gamma": 90.0}}}, "values": {"mean_surface_energy_J_per_m2": 0.31, "ionisation_energy_eV": [4.49, 4.27], "electron_affinity_eV": [3.93, 3.71], "ionisation_energy_hse06_eV": [4.5, 4.26], "electron_affinity_hse06_eV": [3.76, 3.52], "mean_tensile_surface_stress_averaged_over_directions_N_per_m": -0.1, "outer_atoms_move_out_from_slab_middle_A": [{"Te": 0.01, "Ge": -0.22}, {"Sn": -0.09, "Ge": -0.17, "Te": -0.06}]}, "ground_state": {"method": "r²SCAN+rVV10", "program": "dft", "energy_above_hull_meV_per_atom": 41, "magnetic_order": "none"}, "notes_on_the_results": {"notes": ["The surface stress isn't converged with thickness: a thinner slab gives -0.4 N/m."]}, "run_times": {"this_property": ["The learned potential PET-OMat, first guess at the structure, which DFT may not use (16 atoms): 16 s on 4 vCPUs (AMD EPYC).", "The learned potential PET-OMat, screening and relaxations of candidate slabs, 3 runs (at most 128 atoms): from 44 s (1 face) to 7.9 min (12 faces) on 16 vCPUs, summing to 10 min.", "r²SCAN+rVV10 single point, 16 runs: from 16 s (32 atoms, 6 k-points, cell with vacuum) to 92 s (48 atoms, 15 k-points, cell with vacuum) on 16 vCPUs (AMD EPYC), summing to 12 min.", "r²SCAN+rVV10 single point, 4 runs: from 33 s (16 atoms, 9 k-points, cell with vacuum) to 65 s (32 atoms, 6 k-points, cell with vacuum) on 4 vCPUs (AMD EPYC), summing to 3.5 min.", "r²SCAN+rVV10 relaxation in a fixed cell, 10 runs (cell with vacuum): from 27 s (16 atoms, 16 k-points, 5 steps) to 3.1 min (48 atoms, 8 k-points, 6 steps) on 16 vCPUs, summing to 16 min.", "r²SCAN+rVV10 single point with band energies, 5 runs (cell with vacuum): from 75 s (32 atoms, 25 k-points, bands at 20 k-points) to 3.4 min (48 atoms, 15 k-points, bands at 14 k-points) on 16 vCPUs, summing to 11 min.", "r²SCAN+rVV10 single point with band energies, 2 runs (16 atoms, bands at 1 k-point): 39 s (54 k-points) and 51 s (75 k-points) on 4 vCPUs (AMD EPYC).", "HSE06 single point with band energies (16 atoms, 54 k-points, bands at 9 k-points): 85 s on 32 vCPUs (AMD EPYC).", "HSE06 single point, 5 runs (cell with vacuum): from 4.3 min (16 atoms, 9 k-points) to 1.7 h (32 atoms, 6 k-points) on 16 vCPUs (AMD EPYC), summing to 2.9 h.", "Together these used 60 vCPU-hours.", "These runs were for 5 cuts of its faces together."]}}